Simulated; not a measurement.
{"formula": "NbO2", "space_group": "I4_1/a", "property": "sound speeds, the Debye temperature, and rough estimates of the thermal conductivity", "method": {"name": "Christoffel's equation for sound, starting from the crystal as relaxed in LDA", "program": "dft", "run_in": "LDA", "by_quantity": ["Debye temperature, longitudinal speed of sound, transverse speed of sound: LDA, from the elastic constants"], "in_general": "The elastic constants, from strained cells in the ground state's own method, give the speeds and the Debye temperature. Cahill's model gives the conductivity of a glass, and Slack's formula a rough one for the crystal, with no scattering calculated and the anharmonicity guessed from Poisson's ratio. In our test on 51 measured crystals, with r²SCAN's elastic constants, Slack's was typically off by a factor of 2.6, either way. The ground state's own program gives the stresses. Our own scripts fit the elastic constants to them, and apply the published formulas."}, "structure": {"origin_choice": 2, "cell": {"a": 13.508, "c": 5.965}, "sites": [["Nb", "16f", 0.112, 0.1209, 0.4747], ["Nb", "16f", 0.124, 0.3812, 0.223], ["O", "16f", 0.014, 0.3717, -0.0227], ["O", "16f", 0.0295, 0.378, 0.5103], ["O", "16f", 0.1241, 0.0235, 0.7507], ["O", "16f", 0.1266, 0.0122, 0.2515]], "relaxed_in": "LDA", "starting_structure": "a measured one from the Crystallography Open Database"}, "values": {"longitudinal_sound_speed_of_a_polycrystal_in_km/s": 7.53, "shear_sound_speed_of_a_polycrystal_in_km/s": 3.68, "Debye_mean_of_the_sound_speeds_in_km/s": 4.11, "highest_sound_speed_in_any_direction_in_km/s": 8.36, "lowest_sound_speed_in_any_direction_in_km/s": 2.84, "acoustic_impedance_of_a_polycrystal_in_MRayl": 45.9, "Debye_temperature_from_the_elastic_constants_in_K": 545, "least_lattice_thermal_conductivity_at_300_K_by_Cahill's_model_in_W/(m_K)": 1.28, "lattice_thermal_conductivity_at_300_K_by_Slack's_formula_in_W/(m_K)": 2.7}, "notes_on_the_results": {"notes": ["Sound, from the elastic constants by the DFT code's LDA: in a polycrystal 7.53 km/s lengthwise and 3.68 in shear, from a bulk modulus of 236 GPa, a shear modulus of 82.7 GPa and a density of 6.10 g/cm³. Its acoustic impedance is 45.9 MRayl.", "The three waves' speeds in km/s are 7.63, 3.78 and 2.84 along a; 8.36, 3.78 and 3.78 along c. Over all directions they range from 2.84 to 8.36.", "Debye temperature: 545 K, from a mean speed of 4.11 km/s, which is over the single crystal's directions and weights the slowest waves most.", "Cahill's model gives 1.28 W/(m K) at 300 K for the conductivity that its lattice would have as a glass, which is roughly the least that it could have.", "Slack's formula gives 2.7 W/(m K) at 300 K, for 48 atoms in the primitive cell and a Grüneisen parameter of 2.07, which is only guessed from Poisson's ratio, 0.34. No scattering of phonons was calculated."]}, "run_times": {"this_calculation": ["LDA relaxation in a fixed cell for the elastic constants, 5 runs (48 atoms, 8×8×8 k-mesh): from 69 s (3 steps) to 26 min (10 steps) on 16 vCPUs, summing to 76 min.", "LDA single point for the elastic constants (48 atoms, 8×8×8 k-mesh): 29 s on 16 vCPUs (AMD EPYC).", "Together these used 20 vCPU-hours."]}}